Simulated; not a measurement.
{"formula": "CsHo2Ag3Te5", "space_group": "Cmcm", "property": "band gap under pressure", "method": {"name": "r²SCAN+rVV10, from cells of slightly less and more volume with the shape and atoms relaxed, at 0 K", "program": "our DFT code", "known_error": "In our tests of r²SCAN on nine mostly stiff crystals without moments, the gap's dE/d ln V was on average 1.0 eV from the measured one and its dE/dP 7 meV per GPa, though a soft crystal's error per GPa can be many times that; none of those tests used our PAW files with 4f in the core."}, "notes": ["With 4f held in the core, the band edges are those of the other electrons, and the real crystal may have a 4f level between them.", "The slopes leave out spin–orbit coupling, which can change them.", "The remaining notes are on the crystal's structure and ground state.", "Ho is calculated as trivalent, with its 4f electrons held in the core, so their moment and levels are left out. Its PAW file is pslibrary's, regenerated with an added f projector that was set by agreement with VASP.", "r²SCAN+rVV10 puts Cu's and Ag's filled d levels too high, so such a compound's gap is typically 0.6 to 1.1 eV too narrow, and can close.", "With spin–orbit coupling a gap in r²SCAN+rVV10 is usually too narrow, so it needn't be nearer the real one than the gap without.", "The ground state's values with spin–orbit coupling are our DFT code's without it, plus the changes that VASP finds in r²SCAN, since our DFT code can't add it with our PAW files that hold 4f electrons in the core."], "caution": "The crystal's structure or ground state is in some doubt; see the notes after the results.", "values": {"gap_slope_with_pressure_meV_per_GPa": -75.3, "gap_slope_with_log_volume_eV": 2.95, "least_direct_gap_slope_with_log_volume_eV": 2.31, "hydrostatic_bulk_modulus_GPa": 39.1}, "structure": {"cell": {"a": 4.509, "b": 16.222, "c": 18.434}, "sites": [["Cs", "4c", 0, 0.0563, 0.25], ["Ag", "4c", 0, 0.3405, 0.25], ["Ag", "8f", 0, 0.4186, 0.5345], ["Ho", "8f", 0, 0.193, 0.5945], ["Te", "4c", 0, 0.7429, 0.25], ["Te", "8f", 0, 0.177, 0.0711], ["Te", "8f", 0, 0.4345, 0.119]], "relaxed_in": "r²SCAN+rVV10", "starting_structure": "a measured one from the Crystallography Open Database"}, "ground_state": {"method": "r²SCAN+rVV10", "program": "our DFT code", "energy_above_hull_meV_per_atom": 0, "band_gap_eV": 1.29, "band_gap_with_spin_orbit_eV": 1.1, "magnetic_order_without_4f_moments": "none"}, "notes_on_the_results": {"notes": ["With 2% less and more volume (steps of 0.02 in ln V), and the shape and atoms relaxed, the pressure changes by +0.82 and −0.75 GPa, which is a bulk modulus of 39.1 GPa. Each 1% of volume changes a by 0.27%, b by 0.37% and c by 0.36%.", "The r²SCAN+rVV10 gap changes by −60 meV when squeezed and by +58 meV when stretched, so dE/d ln V is 2.95 eV and dE/dP is −75.3 meV per GPa.", "The least direct gap changes by −47 meV when squeezed and by +46 meV when stretched, so its dE/d ln V is 2.31 eV and its dE/dP is −59.1 meV per GPa.", "The remaining notes are on the crystal's structure and ground state.", "The ground state's band edges weren't searched for again with spin–orbit coupling, so its gap with that may be too wide."]}, "run_times": {"this_property": ["Our DFT code, r²SCAN+rVV10 relaxation in a fixed cell, 6 runs (22 atoms, 54 k-points): from 31 s (3 steps) to 3.1 min (5 steps) on 16 vCPUs, summing to 9.5 min.", "Our DFT code, r²SCAN+rVV10 single point with band energies, 3 runs (22 atoms, 20 k-points, bands at 37 k-points): 21 to 34 s each on 16 vCPUs, summing to 89 s.", "Together these used 2.9 vCPU-hours."]}}